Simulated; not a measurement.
{"step": "Ru(C2H5)Cp(CO)2* → Ru(CH3CH)Cp(CO)2* + H*", "covered_by": "C2H5*, 5 in the cell, or 3.1 a nm²", "abbreviations": {"Cp": "cyclopentadienyl, C5H5"}, "face": "Ru(0001)", "about": "Part of a network of reactions for the thermal atomic layer deposition of Ru on itself. The slab was cut from the crystal at rev-vdW-DF2's lattice (a = 2.711, c = 4.276 Å), and is 6.4 Å thick, with its lowest 50% of atoms held. In rev-vdW-DF2's tests of this slab with Cl, CO and an adatom, a finer k-mesh than the energies' moved an energy of adsorption by up to 0.01 eV (0.5%), a wider cell (where the site was the same) by 0.01 eV (0.6%), and more held layers by 0.07 eV (3.3%), where the percentages are of those energies' mean size.", "method": "Plane-wave PAW DFT in our DFT code. rev-vdW-DF2 made the structures and vibrations, from starts that learned potentials proposed, and r²SCAN+rVV10, optB88-vdW and RPBE are single points on those structures. optB88-vdW is close kin to rev-vdW-DF2, so their agreement shows little. RPBE has no dispersion, so it binds large fragments too weakly, to the slab and to each other. A star marks what is adsorbed. Energies are electronic, with no zero-point energy unless they say so. PET-MAD ran with D3 dispersion. The slab is Ru100, with its lowest 50 atoms held, in a cell of 1.59 nm² by 25 Å, with a dipole correction. Its k-mesh is 2×2 shifted for structures and 3×3 shifted for energies, which are extrapolated from a Gaussian smearing of 0.2 eV. Each energy had a search for lower electronic states. rev-vdW-DF2's also tested for a magnet, and the other methods have spin only where it found one. In a bond or a structure the slab's atoms are marked (s) and the layer's (l), and z is from the slab's highest atom under the layer alone. Atoms count as bonded within 1.22 times the sum of their covalent radii plus 0.1 Å, and hollows of different stacking aren't told apart. Wavenumbers are with the slab held still, so by the reduced mass the stretch of a bond to one of its atoms is too low, by up to about half where that atom is much the lighter. The layer is held still too, so the stretch of a heavy atom's bond to one of its light atoms can be several times too low. The layer's copies are spectators, and whatever the equation names is added to them. Every structure has that same count, which stay whole on the slab but are arranged anew, and its energy is taken against the layer alone, as its own search arranged it, which needn't be the lowest way. What is added can squeeze the spectators into the rest of a small cell, which can cost more than on a wide face at this coverage. Only a metal atom that is added, bare or in a complex, may bond to spectators, and not if one of its ligands is their like. Any other bond to one counts as another species, and so as another step. Whether such a layer would form, or last at a process's temperature, isn't tested here. Each reactant and product is at its lowest found, in a cell of its own with the whole layer. But Ru(C2H5)Cp(CO)2* was sought by landing the free molecule, so a lower form may lie behind a barrier. A path may pass through such a form, and the values still count from the given one.", "the_layer_alone_in_rev-vdW-DF2": {"copies_by_their_bonds": {"C to 3 Ru; H to 1 Ru (×2)": 4, "C to 2 Ru; H to 1 Ru": 1}}, "search": "The learned potential PET-MAD began 18 scans and 40 guesses with the bonds half made, tried tops in 64 further arrangements of the spectators, and refined the lowest. DFT tried 3 of its lowest paths, and a lower one may exist. Moves between sites, of the spectators too, are taken to be faster than the step.", "known_errors": ["Against 15 barriers of small molecules on Ru, Rh, Ir and NiAl, derived from measurements (three are those of functionals that match molecular beams, one of them RPBE), the mean absolute error was 0.41 eV (46% of the mean size) in rev-vdW-DF2, 0.50 (55%) in r²SCAN+rVV10, 0.35 (39%) in optB88-vdW and 0.16 (18%) in RPBE. On average rev-vdW-DF2 put the 7 from the gas 0.56 eV (77%) too low, the 5 splittings on the surface 0.29 eV (31%) too low and the 3 recombinations 0.28 eV (22%) too high. In rev-vdW-DF2, 29 differences between them of over 0.2 eV (0.87 on average) were 58% off, and 86% had the right sign. So rev-vdW-DF2 missed our pass mark (0.2 eV and 25%, with differences under 50% off and 85% right in sign). RPBE met it. Trends between faces are barely tested. No measured case had a halogen, a precursor or a large ligand, or was on Mo or a silicide.", "In all 26 whole reactions that were checked against tabulated enthalpies (of metal halides, carbonyls and RuO₄), all four methods put the way from the gaseous precursor to the film too far uphill, by a mean 1.6 to 1.9 eV a molecule (47% to 57% of the mean size). Their spread doesn't show this error, and how it's shared among the steps is unknown.", "That check is of clean faces. Among spectators only two values were checked, water's binding among O on Ru and CO's barrier to burning among O on Rh (with 0.44 of a layer, against the measured 0.5), and the mean absolute error was 0.18 eV (20% of the mean size) in rev-vdW-DF2, 0.33 (37%) in r²SCAN+rVV10, 0.18 (21%) in optB88-vdW and 0.27 (30%) in RPBE. These are too few for a pass.", "A lower arrangement may exist. A fragment that is no step's reactant has seldom had such a start.", "Of 161 random states and tops on covered faces, a search twice as long from another seed found one lower by over 0.1 eV for 29 (18%), by 1.12 eV at most, and only a higher one for 25. It found one for 1 of the 2 that had none.", "In 14 random cases with no spin in the narrower cells, VASP's r²SCAN+rVV10 gave the saddles' heights over their two ends within 0.008 eV of this program's on average (1.0% of their mean size), and 0.04 eV at worst."], "outcome": "The top is a saddle that was converged on DFT's forces, with a negative curvature along its mode. DFT relaxations from its two sides gave the structures before and after it. Those could stop at 0.05 eV/Å, so either may be a shelf and no true minimum.", "top_above_the_reactants_eV": {"covered": {"rev-vdW-DF2": 0.75, "r²SCAN+rVV10": 0.78, "optB88-vdW": 0.69, "RPBE": 0.87, "range": "0.18 eV, 23% of their mean size (0.09 eV without RPBE)"}, "clean": {"rev-vdW-DF2": 0.29, "r²SCAN+rVV10": 0.25, "optB88-vdW": 0.35, "RPBE": 0.46}}, "top_above_the_free_molecule_eV": {"covered": {"rev-vdW-DF2": -1.98, "r²SCAN+rVV10": -2.46, "optB88-vdW": -2.06, "RPBE": 1.06, "range": "3.52 eV, 186% of their mean size (0.48 eV without RPBE)", "signs": "differ, but only by RPBE's"}, "clean": {"rev-vdW-DF2": -2.53, "r²SCAN+rVV10": -3.06, "optB88-vdW": -2.29, "RPBE": 0.12}}, "rise_of_the_top_from_the_clean_face_eV": {"rev-vdW-DF2": 0.54, "r²SCAN+rVV10": 0.6, "optB88-vdW": 0.23, "RPBE": 0.94, "range": "0.71 eV, 123% of their mean size (0.37 eV without RPBE)", "signs": "agree"}, "rates": {"about": "By transition-state theory, at kT/h over the highest in free energy of the top and the two sides, with no tunnelling, diffusion or count of equivalent paths. Where two fragments meet, a constant is per site, and is to be multiplied by both coverages. The adsorbate's atoms vibrate harmonically on a rigid slab, with imaginary modes and those under 50 cm⁻¹ raised to that, which understates the entropy of what is loosely bound. They leave out the layer's own vibrations and the entropy of its arrangements. The products apart have no energy here, so no rise to them is counted.", "°C": [200, 300, 400], "forward": {"rev-vdW-DF2_zero_point_change_to_the_top_eV": -0.18, "rev-vdW-DF2_prefactor_over_the_top_at_300_°C_per_s": "1.2e+13", "log10_rate_constant_per_s": {"rev-vdW-DF2": [7.0, 8.1, 8.9], "r²SCAN+rVV10": [6.6, 7.8, 8.6], "optB88-vdW": [7.5, 8.6, 9.3], "RPBE": [5.7, 7.0, 8.0], "range": [1.8, 1.6, 1.3], "range_without_RPBE": [0.9, 0.8, 0.7]}}, "from_the_gas": {"about": "Of an ideal gas that is trapped at every collision, and then either leaves or takes this step, on 15 sites a nm². It assumes a free way to where the path begins, which may be a ready hole in the layer, so the real chance may be orders of magnitude lower.", "collisions_per_site_and_s_at_10_Pa": [5100.0, 4600.0, 4300.0], "log10_chance_per_collision_if_the_way_in_is_free": {"rev-vdW-DF2": [0.0, 0.0, 0.0], "r²SCAN+rVV10": [0.0, 0.0, 0.0], "optB88-vdW": [0.0, 0.0, 0.0], "RPBE": [-16.2, -14.5, -13.2], "range": [16.2, 14.5, 13.2], "range_without_RPBE": [0.0, 0.0, 0.0]}}}, "in_rev-vdW-DF2": {"apart": {"Ru(C2H5)Cp(CO)2*": "Ru to 3 Ru; C to 3 Ru (×2); O to 1 Ru (×2)"}, "along_the_path": {"before": {"eV_against_the_top_on_the_structures_mesh": -0.27, "parting_C2–H3_Å": 1.1, "bonded": "Ru to 3 Ru; C to 3 Ru; O to 1 Ru; C to 1 Ru"}, "top": {"eV_against_the_top_on_the_structures_mesh": 0.0, "parting_C2–H3_Å": 1.47, "bonded": "Ru to 3 Ru; C to 1 Ru (×2); H to 1 Ru; C to 3 Ru; O to 1 Ru"}, "after": {"eV_against_the_top_on_the_structures_mesh": -0.38, "parting_C2–H3_Å": 2.29, "bonded": "Ru to 3 Ru; C to 1 Ru (×2); H to 3 Ru; C to 3 Ru; O to 1 Ru"}}, "at_the_top": {"bonds_to_the_slab_Å": {"Ru1–Ru(s)": [2.69, 2.81, 2.84], "C2–Ru(s)": [2.22], "H3–Ru(s)": [1.74], "C19–Ru(s)": [2.04, 2.12, 2.13], "O20–Ru(s)": [2.18], "C21–Ru(s)": [1.93]}, "own_bonds_Å": {"Ru1–C2": 2.17, "C2–C5": 1.51, "Ru1–C9": 2.23, "Ru1–C11": 2.24, "C9–C11": 1.43, "Ru1–C13": 2.28, "C11–C13": 1.43, "Ru1–C15": 2.32, "C13–C15": 1.43, "Ru1–C17": 2.27, "C9–C17": 1.43, "C15–C17": 1.42, "Ru1–C19": 2.14, "C19–O20": 1.28, "Ru1–C21": 2.1, "C21–O22": 1.22}, "bader_charge_e": -1.01, "bader_charges_e": {"Ru1": 0.66, "C2": -0.26, "C5": 0.02, "C9": -0.1, "C11": -0.09, "C13": -0.08, "C15": -0.1, "C17": -0.09, "C19": 0.29, "O20": -1.07, "C21": 0.6, "O22": -1.14}, "work_function_eV": {"the_layer_alone": 3.94, "with_it": 3.79}, "wavenumbers_cm-1": "760i 43 48 70 74 114 123 145 158 194 197 207 246 275 301 313 316 325 336 355 373 412 430 492 506 538 552 566 572 791 802 811 812 831 888 905 941 981 989 993 1026 1040 1042 1064 1106 1238 1240 1308 1337 1340 1348 1385 1401 1405 1408 1572 1579 2854 2922 2947 2960 3106 3135 3143 3149 3158", "to_the_nearest_spectators_Å": ["O20–H(l) 2.47", "O22–H(l) 2.53", "O20–H(l) 2.60"], "structure_Å": "Ru1 0.00 0.00 2.36; C2 0.38 -2.13 2.42; H3 0.05 -3.17 1.43; H4 -0.45 -2.52 3.04; C5 1.71 -2.63 2.95; H6 1.89 -2.23 3.97; H7 2.58 -2.31 2.33; H8 1.74 -3.73 3.00; C9 0.42 0.26 4.53; H10 1.18 -0.33 5.04; C11 -0.96 -0.07 4.38; H12 -1.46 -0.98 4.73; C13 -1.58 0.99 3.66; H14 -2.62 1.01 3.34; C15 -0.60 1.99 3.38; H16 -0.76 2.92 2.83; C17 0.64 1.53 3.91; H18 1.59 2.05 3.84; C19 -1.66 -0.95 1.38; O20 -2.59 -1.50 2.06; C21 2.01 0.24 1.78; O22 3.06 0.27 2.39; Ru(s) 1.23 0.52 0.03; Ru(s) -0.11 -1.88 0.27; Ru(s) -1.51 0.57 0.02; Ru(s) -2.91 -1.88 -0.07; H(l) -4.17 -3.35 2.50; H(l) 5.03 1.85 2.48; H(l) -4.58 0.16 1.79"}}, "notes": ["In RPBE the reactant lies above the free molecule at this structure, so barriers and rates from that state mean little there."], "doubts": ["The barrier to getting through the layer from the gas has no estimate here, and may be what limits this step."], "run_times": ["a search for a fragment's layers with the learned potential PET-MAD (226 atoms): 10,704 s on 16 vCPUs (Intel Xeon).", "anneals by molecular dynamics, and relaxations with a learned potential, and not DFT (135 atoms): 121 s on one shared H100.", "relaxations with a learned potential, and not DFT (135 atoms): 3 s on one shared H100.", "rev-vdW-DF2 relaxation of a slab in our DFT code, 4 runs (135 atoms): 210 to 1,874 s each on 16 vCPUs (AMD EPYC, Intel Xeon).", "rev-vdW-DF2 single point on a slab in our DFT code, with a search for lower electronic states, 3 runs (135 to 157 atoms): 62 to 3,025 s each on 16 vCPUs (AMD EPYC, Intel Xeon).", "a search for a fragment's poses with the learned potential PET-MAD (122 atoms): 853 s on 16 vCPUs (AMD EPYC).", "a search for a step's saddles with the learned potential PET-MAD, 2 runs (122 to 157 atoms): 902 to 1,659 s each on 16 vCPUs (AMD EPYC, Intel Xeon).", "a search for a fragment's poses among spectators with the learned potential PET-MAD (157 atoms): 1,832 s on 16 vCPUs (AMD EPYC).", "rev-vdW-DF2 search for a saddle and its ends in our DFT code, with the learned potential PET-MAD choosing the steps (157 atoms): 3,035 s on 16 vCPUs (AMD EPYC).", "r²SCAN+rVV10 single point on a slab in our DFT code, with a search for lower electronic states, 2 runs (135 to 157 atoms): 389 to 1,338 s each on 16 vCPUs (AMD EPYC, Intel Xeon).", "optB88-vdW single point on a slab in our DFT code, with a search for lower electronic states, 2 runs (135 to 157 atoms): 190 to 454 s each on 16 vCPUs (Intel Xeon).", "RPBE single point on a slab in our DFT code, with a search for lower electronic states, 2 runs (135 to 157 atoms): 105 to 198 s each on 16 vCPUs (AMD EPYC, Intel Xeon).", "rev-vdW-DF2 force constants of an adsorbate by finite differences in our DFT code, 4 runs (157 atoms): 1,907 to 2,784 s each on 16 vCPUs (AMD EPYC, Intel Xeon)."]}